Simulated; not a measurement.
{"formula": "Cu(CO)(HSO4)", "space_group": "P2_1/c", "property": "relaxed structure and formation energy", "method": {"name": "r²SCAN+rVV10", "program": "dft", "known_error": "On molecular and organic crystals with hydrogen in our tests, none with a Hubbard U, it put 14 formation energies 0.1 eV per atom below their measured enthalpies, and made volumes 5% too small, on average. Its competing phases and elements may have used any of our builds. Put on one zero, their energies agreed within 0.13 meV per atom in nine of ten, but about one magnetic run in fifty ended in another state."}, "notes": ["The hull is built from a list of measured and predicted phases of these elements, in the same method. Most of those were relaxed by a learned potential and then loosely by DFT, which in a few left the potential's cell as it was.", "In our tests the cohesive energies of 22 transition metals missed by 0.4 eV per atom on average, and a compound carries its elements' errors in proportion.", "A label such as O1 counts that element's sites, in the structure's order.", "Our list of phases has no other structure of this formula, so none was compared.", "r²SCAN binds monovalent Cu in oxides too weakly against divalent Cu and the metal, by about 0.1 eV for each Cu atom in our test against measurement. So it makes Cu₂O unstable against CuO and Cu, though the real one is stable.", "r²SCAN+rVV10 puts Cu's and Ag's filled d levels too high, so such a compound's gap is typically 0.8 to 1.5 eV too narrow, and can close."], "structure": {"cell": {"a": 8.06, "b": 4.781, "c": 11.845, "beta": 96.59}, "sites": [["Cu", "4e", 0.2489, 0.2447, 0.4588], ["H", "4e", 0.3898, 0.6425, 0.2937], ["C", "4e", 0.084, 0.0642, 0.3803], ["S", "4e", 0.3794, 0.747, 0.1184], ["O", "4e", 0.0175, 0.0722, 0.6659], ["O", "4e", 0.2482, 0.608, 0.5464], ["O", "4e", 0.3278, 0.7216, 0.7403], ["O", "4e", 0.3889, 0.0507, 0.5929], ["O", "4e", 0.4553, 0.1186, 0.88]], "relaxed_in": "r²SCAN+rVV10", "before_relaxation": {"source": "a calculated one from the Open Quantum Materials Database", "space_group": "P2_1/c", "cell": {"a": 8.024, "b": 4.788, "c": 11.581, "beta": 94.88}, "sites": [["Cu", "4e", 0.2467, 0.2494, 0.4628], ["H", "4e", 0.3911, 0.635, 0.3029], ["C", "4e", 0.0841, 0.0763, 0.3779], ["S", "4e", 0.3731, 0.7462, 0.1233], ["O", "4e", 0.0164, 0.0573, 0.6722], ["O", "4e", 0.2389, 0.6085, 0.5536], ["O", "4e", 0.3246, 0.725, 0.7507], ["O", "4e", 0.3818, 0.0518, 0.596], ["O", "4e", 0.4606, 0.1192, 0.8799]]}}, "values": {"formation_energy_eV_per_atom": -1.058, "energy_above_hull_meV_per_atom": 146, "cohesive_energy_eV_per_atom": 4.56, "band_gap_eV": 3.64, "gap_is_direct": false, "least_direct_gap_eV": 3.77, "density_g_per_cm3": 2.76, "volume_Å3_per_atom": 12.6, "magnetic_order": "none", "dimensions_of_bonding": 1, "is_polar": false, "nearest_neighbours_Å": {"H–O": 1.0, "C–O": 1.14, "S–O": 1.46, "Cu–C": 1.76}, "neighbours": {"Cu": "1 C at 1.76 Å and 3 O (1 at 2.02, 1 at 2.06 and 1 at 2.10 Å) [CuCO₃, with angles of 91, 95, 120 and 130°]", "H": "1 O at 1.00 Å, facing 1 O at 1.66 Å (O–H···O 168°)", "C": "1 O at 1.14 Å and 1 Cu at 1.76 Å (O–C–Cu 174°)", "S": "4 O (2 at 1.46, 1 at 1.48 and 1 at 1.56 Å)", "O1": "1 C at 1.14 Å", "O2, O4 and O5": "1 S at 1.46 to 1.48 Å and 1 Cu at 2.02 to 2.10 Å (S–O–Cu 124 to 132°)", "O3": "1 H at 1.00 Å and 1 S at 1.56 Å"}, "lowest_mixture_of_other_formulas": [{"formula": "CuSO4·H2O", "space_group": "P-1", "share_of_atoms": 0.5, "formation_energy_eV_per_atom": -1.227, "structure_is_from": "the Materials Project"}, {"formula": "CO2", "space_group": "Pa-3", "share_of_atoms": 0.333, "formation_energy_eV_per_atom": -1.384, "structure_is_from": "the Materials Project"}, {"formula": "CuSO4", "space_group": "Pnma", "share_of_atoms": 0.083, "formation_energy_eV_per_atom": -1.265, "structure_is_from": "the Materials Project"}, {"formula": "CuS", "space_group": "R-3m", "share_of_atoms": 0.083, "formation_energy_eV_per_atom": -0.291, "structure_is_from": "our own calculations"}], "energy_above_that_mixture_meV_per_atom": 146}, "measured": ["Measured: volume 14.00 Å³/atom (diffraction)."], "notes_on_the_results": {"notes": ["DFT reaches this structure both by itself and after a learned potential has taken the relaxation's first steps. No distortion of lower symmetry was looked for, except any that an order of spins or orbitals brings, so the crystal may be unstable against one.", "Through its 3 O, Cu shares corners with 3 S. Through its 4 O, S shares corners with 3 Cu. That count leaves out C.", "The strongest bonds, judged by their lengths, form chains, and the shortest contact between those is H–O at 1.66 Å. Between atoms other than H it is O–O at 2.65 Å.", "The formation energy is relative to fcc Cu, H₂ molecules, graphite, orthorhombic S₈ and O₂ molecules.", "The CuS in the mixture lies 8 meV per atom below a measured form, which is in space group P6_3/mmc (COD 9009723).", "The relaxed crystal is itself among the listed phases, and the Materials Project or the COD lists a sample in its space group.", "No moments survive from a start with parallel spins.", "The band gap is indirect, from the zone-boundary point k = (0.5, 0.5, 0) to the zone-boundary point k = (0.5, 0, 0). The least direct gap lies at a point near k = (0.5, 0.2, 0). Here k is in the reciprocal axes of the conventional cell."]}, "run_times": {"relaxation_and_ground_state": ["The learned potential PET-MAD, first guess at the structure, which DFT may not use (36 atoms): 29 s on 4 vCPUs (AMD EPYC).", "r²SCAN+rVV10 single point, 2 runs (36 atoms, 24 k-points, spin-polarised): 29 to 50 s each on 4 vCPUs (Intel Xeon).", "r²SCAN+rVV10 relaxation (36 atoms, 24 k-points, 13 steps): 60 s on 4 vCPUs (Intel Xeon 6975P-C).", "r²SCAN+rVV10 relaxation, 2 runs (36 atoms): 14 s (18 k-points, 6 steps) and 20 s (96 k-points, 2 steps) on 16 vCPUs (AMD EPYC).", "r²SCAN+rVV10 relaxation (36 atoms, 18 k-points, 5 steps): 5 s on one H100 GPU.", "r²SCAN+rVV10 single point with band energies (36 atoms, 24 k-points, bands at 72 k-points): 3 s on one H100 GPU.", "r²SCAN+rVV10 single point with band energies, 2 runs (36 atoms, 24 k-points): 21 s (bands at 8 k-points) and 56 s (bands at 27 k-points) on 4 vCPUs (Intel Xeon).", "Together these used 25 vCPU-minutes and 8 s of an H100."]}}